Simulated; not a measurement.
{"formula": "Na2MnScSe4", "space_group": "P2/m", "property": "magnetic ground state among collinear orders", "method": {"name": "r²SCAN", "program": "dft", "known_error": "On metals of V to Ni other than oxides and halides in our tests, it told rightly whether a magnet has a net moment or is an antiferromagnet in 82 of 96, made strong magnets' net moments 14% too large on average, and gave moments to 13 of 22 that have no magnetic order. Its competing phases and elements may have used any of our builds. Put on one zero, their energies agreed within 0.13 meV per atom in nine of ten, but about one magnetic run in fifty ended in another state."}, "notes": ["The moments are spins alone, and a site's is that within a sphere whose radius is about 0.4 of its atom's shortest bond.", "A label such as Se1 counts that element's sites, in the structure's order.", "The polarisation is averaged over about 0.1 eV.", "Without a U, r²SCAN can turn an insulating sulfide or selenide with moments into a metal, as r²SCAN did GaV₄S₈ in our tests, though most such metals had no gap in HSE06 either.", "r²SCAN can give a metal moments that are too large, or that the real one lacks, and can choose the wrong order."], "caution": "Some of these results are doubtful; see the notes after them.", "values": {"magnetic_order": "ferromagnetic", "kind_of_order_is_decided_in_this_method": true, "net_moment_μB_per_formula_unit": 4.0, "magnetisation_T": 0.26, "site_moments_μB": {"Mn": 4.01, "Se1": -0.06, "Se2": -0.05}, "spin_polarisation_at_fermi_level_percent": 100, "whole_band_gap_of_the_insulating_spin_eV": 1.68, "list_of_orders": [{"order": "parallel spins", "energy_meV_per_magnetic_atom": 0}, {"order": "spins opposed in none of the Mn–Mn pairs at 3.88 Å, none at 6.65 Å and half at 7.23 Å", "energy_meV_per_magnetic_atom": 5.1}, {"order": "spins opposed in none of the Mn–Mn pairs at 3.88 Å, none at 6.65 Å and all at 7.23 Å", "energy_meV_per_magnetic_atom": 9.9}, {"order": "spins opposed in all of the Mn–Mn pairs at 3.88 Å, all at 6.65 Å and all at 7.23 Å", "energy_meV_per_magnetic_atom": 30}]}, "structure": {"cell": {"a": 6.648, "b": 3.884, "c": 7.23, "beta": 107.66}, "sites": [["Na", "1a", 0, 0, 0], ["Na", "1e", 0.5, 0.5, 0], ["Mn", "1f", 0, 0.5, 0.5], ["Sc", "1g", 0.5, 0, 0.5], ["Se", "2m", 0.2326, 0, 0.7136], ["Se", "2n", 0.2517, 0.5, 0.2853]], "relaxed_in": "r²SCAN", "starting_structure": "a calculated one from the Alexandria database"}, "ground_state": {"method": "r²SCAN", "program": "dft", "energy_above_hull_meV_per_atom": 17}, "notes_on_the_results": {"notes": ["By their coarse meshes of k-points, the list's energies can be several meV off.", "This is the lowest state found from nine collinear starts. The list's distances and energies, per Mn, are from rougher runs with fewer k-points, on the structure relaxed from parallel spins. With the two compared states relaxed and with the full k-points, the best other state of short period (spins opposed in none of the pairs at 3.88 Å, none at 6.65 Å and all at 7.23 Å) lies 9.0 meV per Mn higher. An order that turns over less often, as with two layers up and two down, or unevenly, as with one spin in four, lies closer to parallel spins, at +5.2 meV per Mn with the full k-points, but isn't counted as the best other state. The list leaves out further states, from +37 up.", "It is a half-metal, with its gap in the minority spin."]}}